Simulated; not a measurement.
{"formula": "Fe2Ni5Al", "space_group": "I4/mmm", "property": "magnetocrystalline anisotropy and orbital moments", "method": {"name": "r²SCAN with spin–orbit coupling, in the projected form, by second variation, summed by tetrahedra", "program": "dft", "known_error": "On 20 ferromagnetic metals in our tests, given their measured structures and orders, it had the measured easy direction for 16 and the anisotropy constant within a factor of two for 10, but another order can reverse its sign. r²SCAN has no unique form for spins that can tilt. On 60 random magnets with small cells, in the DFT code but with smearing, older PAW data and coarser k-meshes, the spin–orbit part in its multicollinear form, which we trust less, differed from the projected form's by a median of 21%, and had the other sign for 6. In the projected form, second variation came within 10% of self-consistent runs for 56 of the 58 of those that had both."}, "notes": ["The anisotropy is for 0 K, and includes the dipolar energy. We haven't tested the orbital moments against measurements.", "An element's sites are numbered as they come in the structure.", "The remaining notes are on the crystal's structure and ground state.", "r²SCAN puts the magnetic metals Cr, Fe and Co too low in energy beside many of their compounds, so one that has been made can seem unstable, most of all where that element is among its competing phases.", "r²SCAN can give a metal moments that are too large, or that the real one lacks, and can choose the wrong order."], "values": {"anisotropy_constant_MJ_per_m3": -0.28, "anisotropy_energy_meV_per_magnetic_atom": -0.026, "easy_plane_at_right_angles_to": "c", "direction_is_clear_of_the_k_point_error": true, "field_that_turns_it_out_of_the_plane_T": 0.69, "spin_magnetisation_T": 1.04, "orbital_moments_μB": {"spins along c": {"Fe": 0.052, "Ni1": 0.023, "Ni2": 0.031}, "spins along a": {"Fe": 0.047, "Ni1": 0.018, "Ni2": 0.031}}}, "structure": {"cell": {"a": 3.554, "c": 14.037}, "sites": [["Fe", "4e", 0, 0, 0.2516], ["Ni", "2a", 0, 0, 0], ["Ni", "8g", 0, 0.5, 0.1251], ["Al", "2b", 0, 0, 0.5]], "relaxed_in": "r²SCAN", "starting_structure": "a calculated one from the Alexandria database"}, "ground_state": {"method": "r²SCAN", "program": "dft", "energy_above_hull_meV_per_atom": 23, "magnetic_order": "ferromagnetic"}, "notes_on_the_results": {"notes": ["Spin–orbit coupling is added to the collinear state by second variation. In r²SCAN the spin moments within atomic spheres are Fe 2.96, Ni1 0.32, Ni2 0.56, Al −0.04 μB. The magnetic atoms are taken to be those of Fe and Ni2.", "The spins lie in the plane at right angles to c. Along c they cost 0.0263 meV per magnetic atom more, so K = −0.285 MJ/m³, to within about 0.019 from the k-points and how they are summed.", "In meV per magnetic atom, the energy along a less that along c is made of +0.0085 from spin–orbit coupling in second variation with smearing, −0.0011 from removing the smearing and −0.0336 from the dipolar fields between the atoms (without a sample's shape). Half the change in each element's spin–orbit energy is Fe +0.0208, Ni −0.0116, Al +0.0000. That splits what two elements cause together equally between them, and would add up to the first part if second order were exact.", "Orbital moments are means over a site's atoms, projected on orthogonalised (Löwdin) atomic orbitals, in second variation, and positive where parallel to the atom's spin.", "As a magnet it has no easy axis, and so no magnetic hardness.", "The dipolar part is summed over the spin density of the run without spin–orbit coupling. It leaves out each atom's field on itself, taking an atom to be all the points that lie nearest to it. With touching spheres as the atoms, it would be −0.0334 meV per magnetic atom, in place of −0.0336.", "In its projected form, r²SCAN sees the spin density only along the direction that is being tested, so a tilt of the spins away from that direction has no exchange field.", "The finest k-mesh has 4,096 points. The directions' energies are summed on it by tetrahedra, which have no smearing but converge more slowly with the k-mesh. The density, the spin and orbital moments and the elements' shares have a Gaussian smearing of 0.1 eV. The PAW data and the cutoff, of 561 eV, are the defaults of the DFT code."]}, "run_times": {"this_property": ["r²SCAN single point (8 atoms, 512 k-points, spin-polarised): 22 s on 4 vCPUs (Intel Xeon).", "NumPy and SciPy, dipolar sum over the spin density: 4 s on 4 vCPUs (Intel Xeon).", "r²SCAN single point with force-theorem magnetic anisotropy, continued from the converged state, 2 runs (8 atoms, 512 k-points, spin-polarised): 40 s and 2.7 min (4,096-point k-mesh for the non-self-consistent bands) on 4 vCPUs (Intel Xeon).", "Together these used 15 vCPU-minutes."]}}